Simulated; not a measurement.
{"formula": "SrPdZn", "space_group": "P-6m2", "property": "plasma frequency and Fermi velocity", "method": {"name": "r²SCAN", "program": "The DFT code and BoltzTraP2 26.3.1", "known_error": "In our tests on 28 metals, its plasma frequencies missed the measured ones by 13% in the median and were mostly too high, most of all in the magnets Fe and FeSn, at 1.7 and 2.6 times the measured."}, "notes": ["BoltzTraP2 interpolated the bands from 528 irreducible k-points. The sums over the Fermi surface are at 300 K, without spin–orbit coupling. The plasma frequency is Drude's, unscreened. All electrons are taken to have one mean free path λ, which isn't calculated. Correlations that make electrons heavier are left out."], "structure": {"cell": {"a": 4.378, "c": 4.338}, "sites": [["Sr", "1a", 0, 0, 0], ["Pd", "1d", "1/3", "2/3", 0.5], ["Zn", "1f", "2/3", "1/3", 0.5]], "relaxed_in": "r²SCAN", "starting_structure": "a calculated one from the Alexandria database"}, "values": {"plasma_frequency_eV": 5.26, "rms_fermi_velocity_1e5_m_per_s": 8.19, "resistivity_times_mean_free_path_1e-16_ohm_m2": 15.0, "lowest_plasma_frequency_eV": 4.1, "highest_plasma_frequency_eV": 5.75, "resistivity_times_mean_free_path_along_best_axis_1e-16_ohm_m2": 13.0, "resistivity_times_mean_free_path_along_worst_axis_1e-16_ohm_m2": 22.0}, "ground_state": {"method": "r²SCAN", "program": "dft", "energy_above_hull_meV_per_atom": 7, "magnetic_order": "none"}, "notes_on_the_results": {"notes": ["The plasma frequency is 5.75 eV in the ab plane and 4.10 along c, with a root mean square of 5.26. On their own k-mesh, these sums have 0.38 states per eV and atom at the Fermi level.", "The resistivity times λ is 13.0 × 10⁻¹⁶ Ω m² in the ab plane and 22.0 along c, with a harmonic mean of 15.0.", "The remaining notes are on the crystal's structure and ground state.", "The crystal lies 7 meV per atom above another structure of this formula, one from Alexandria in space group P6_3/mmc."]}, "run_times": {"this_property": ["r²SCAN single point with band energies, 5 runs (3 atoms, 9×9×9 k-mesh): from 6 s (bands at 96 k-points) to 24 s (bands at 528 k-points) on 4 vCPUs (AMD EPYC), summing to 71 s.", "BoltzTraP2, band interpolation and Boltzmann transport, 3 runs (3 atoms, 3 bands): from 6 s (216 irreducible k-points) to 9 s (528 irreducible k-points) on 4 vCPUs (AMD EPYC), summing to 22 s.", "Together these used 6.2 vCPU-minutes."]}}